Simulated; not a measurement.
{"formula": "ScNbCo2", "space_group": "P4/mmm", "property": "optical response and colour of a metal", "method": {"name": "r²SCAN", "program": "dft", "known_error": "In our tests on 21 metals, its reflectance near 633 nm missed the measured one by 4 percentage points in the median, but by 19 to 28 in copper, TiN and AuAl₂, and in an earlier test by 38 in VN."}, "notes": ["The spectrum is that of independent particles, without local fields or spin–orbit coupling. The free electrons' damping isn't calculated, but taken as 0.1 eV. The transitions between bands are smeared by 0.1 eV, and their lifetimes, which would smooth peaks and dips, are left out.", "A reflectance is a flat surface's at normal incidence, and the colour is that of its mirror reflection in daylight. They and ε are means over polarisations. The film is free-standing and has that mean ε, and the sunlight is AM1.5G. The sphere is far smaller than the wavelength, and a value for a range is a mean over photon energy.", "These are the figures of the magnetic order that is given, and can change much with that order. The plasma energy and colour can be far off if the moments are false.", "The lowest plasmon is taken as the first energy at which ε₁ rises through zero with an ε₂ under 2, or under 5 if that zero is sharp. The strongest peak of energy loss can lie far higher. Over 8 eV ε₁ often grazes zero, so the plasmon can be many eV wide, and another zero could have counted. Its energy hasn't been tested against measurement.", "The remaining notes are on the crystal's structure and ground state.", "r²SCAN can give a metal moments that are too large, or that the real one lacks, and can choose the wrong order."], "structure": {"cell": {"a": 3.091, "c": 6.342}, "sites": [["Sc", "1a", 0, 0, 0], ["Nb", "1b", 0, 0, 0.5], ["Co", "2h", 0.5, 0.5, 0.2684]], "relaxed_in": "r²SCAN", "starting_structure": "a calculated one from the Alexandria database"}, "values": {"unscreened_plasma_energy_of_free_electrons_eV": 3.64, "least_unscreened_plasma_energy_over_polarisations_eV": 2.81, "polarisation_of_plasmon_and_onset": "across c", "lowest_plasmon_eV": 14.56, "interband_onset_eV": null, "reflectance_percent": {"450 nm": 52, "550 nm": 51, "633 nm": 50, "650 nm": 50}, "permittivity_at_633_nm": {"ε1": 13, "ε2": 22}, "interband_ε2": {"0.5 eV": 31, "0.75 eV": 22, "1 eV": 15, "1.25 eV": 19, "1.5 eV": 17, "2 eV": 22, "3 eV": 21, "5 eV": 9.2}, "colour_CIELAB": {"L*": 77, "a*": 0, "b*": -1, "C*": 1}, "sunlight_absorbed_by_an_opaque_piece_percent": 48, "daylight_through_a_10_nm_film_percent": 19, "width_of_hyperbolic_range_eV": 0.0, "absorption_of_a_small_sphere_in_water_um2_per_um3": {"400 to 700 nm": 9.6, "700 to 1350 nm": 5.0}, "mean_interband_ε2_from_800_to_2500_nm": 20}, "ground_state": {"method": "r²SCAN", "program": "dft", "energy_above_hull_meV_per_atom": 0, "magnetic_order": "ferromagnetic"}, "notes_on_the_results": {"notes": ["The free electrons' plasma energy is 3.64 eV (4.0 across c and 2.8 along c). The plasmon is given for light polarised across c, where the crystal conducts best. That polarisation's ε₁ first rises through zero at 0.99 eV, but with an ε₂ of 18 that is too damped to count as a plasmon. The lowest zero that is sharp, or has little loss, is the plasmon at 14.56 eV.", "Up to 8 eV, the mean ε₂ of the transitions between bands has a local peak of 23 at 2.2 eV. For light polarised across c, the ε₂ of the transitions between bands is already over 1 at 0.3 eV, the lowest energy that is looked at, so no onset is given. A clear window, in which it stays under 1 just above the plasmon, is looked for only where the plasmon lies under 5 eV.", "The absorption of a small sphere of it in water has no strong, clear peak between 0.5 and 5 eV, but rises to 52 μm² per μm³ by 5 eV. The sphere's plasmon needs ε₁ near −3.5 and a small ε₂.", "From 0.72 eV to 0.99 eV, ε₁ is negative for one polarisation and positive for another, and that is the widest of several such stretches. But to count as hyperbolic it has to be larger in size than ε₂ in both, and no such range is 0.05 eV wide. Within that stretch it comes nearest at 0.86 eV, where ε is −10 + 21i across c and 7.5 + 15i along c."]}, "run_times": {"this_property": ["r²SCAN single point with independent-particle optics (4 atoms, 3,468 k-points, 1,734-point k-mesh for the optics, 72 bands, k·p interpolation between the k-points, spin-polarised): 2.7 min on 4 vCPUs (Intel Xeon)."]}}